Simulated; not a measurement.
{"formula": "NbW2Ir3", "space_group": "P4/mmm", "property": "Mössbauer parameters", "of": {"nucleus": "193Ir"}, "method": {"name": "r²SCAN", "program": "dft", "known_error": "These runs use's own PAW data, which differ from the ground state's."}, "notes": ["Spin–orbit coupling is left out, which can move the gradients at and beside W and Ir. In our tests it moved some heavy elements' by next to nothing, and Bi's in Bi₂Se₃ by over half."], "caution": "Some of these results are doubtful; see the notes after them.", "structure": {"cell": {"a": 2.789, "c": 11.722}, "sites": [["Nb", "1a", 0, 0, 0], ["W", "2g", 0, 0, 0.3339], ["Ir", "1d", 0.5, 0.5, 0.5], ["Ir", "2h", 0.5, 0.5, 0.1744]], "relaxed_in": "r²SCAN", "starting_structure": "a calculated one from the Alexandria database"}, "values": {"sites": {"Ir1": {"isomer_shift_mm_per_s": 0.71, "quadrupole_splitting_mm_per_s": -0.52, "Vzz_1e21_V_per_m2": -3.39, "asymmetry": 0, "Vzz_axis": "along c"}, "Ir2": {"isomer_shift_mm_per_s": 0.97, "quadrupole_splitting_mm_per_s": -0.3, "Vzz_1e21_V_per_m2": -1.97, "asymmetry": 0, "Vzz_axis": "along c"}}, "mean_isomer_shift_mm_per_s": 0.88}, "ground_state": {"method": "r²SCAN", "program": "dft", "energy_above_hull_meV_per_atom": 62, "magnetic_order": "none"}, "notes_on_the_results": {"notes": ["The parameters are for atoms at rest. Velocities are for the γ ray of 73 keV. The splitting has the sign of eQVzz, for the ground level's tabulated quadrupole moment Q of +751 mb (Stone, IAEA, INDC(NDS)-0833, 2021). A site's number counts its element's sites in the structure's order.", "At Ir1, a coarser mesh of k-points changes the quadrupole splitting by 0.05 mm/s.", "At Ir2, a coarser mesh of k-points changes the quadrupole splitting by 0.05 mm/s.", "By Löwdin's projections in the DFT code, Ir1's d orbitals hold 7.89 electrons, and dxy + dx²−y² − (dxz + dyz)/2 − dz² is 0.00, with z along the axis of Vzz; Ir2's d orbitals hold 7.87 electrons, and dxy + dx²−y² − (dxz + dyz)/2 − dz² is +0.03, with z along the axis of Vzz. These counts move charge from anions to cations, so they compare only between sites with like neighbours, and to about 0.03 electron. A positive imbalance makes Vzz more positive, but uneven p orbitals, which aren't counted, often outweigh it.", "The isomer shift is against Ir metal, from the density at the nucleus by a straight line that is fitted to the measured shifts of 7 sites. So few sites make the known error itself unsure, and five of them are complex ions, which we calculated in salts of our own choice."]}, "run_times": {"this_property": ["r²SCAN single point with electric field gradients (6 atoms, 4,410 k-points): 91 s on 4 vCPUs (Intel Xeon).", "r²SCAN single point with electric field gradients on a coarser k-mesh as a check (6 atoms, 2,048 k-points): 42 s on 4 vCPUs (Intel Xeon).", "r²SCAN single point (6 atoms, 972 k-points): 20 s on 4 vCPUs (AMD EPYC).", "Together these used 10 vCPU-minutes."]}}